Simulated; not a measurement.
{"material": "amorphous La₀.₅Mg₀.₅O₀.₉₁N₀.₂₃ on GaN", "family": "amorphous insulators on GaN and silicon carbide", "design": {"channel": "GaN", "host": "La", "guest": "Mg", "share": 0.5, "nitrogen": 0.2}, "what": "one cell of amorphous La₀.₅Mg₀.₅O₀.₉₁N₀.₂₃", "formula": "La25Mg25N11O46", "method": "Quenched from the melt with the learned potential PET-MAD, which also gave the vibrations, and relaxed with its cell in r²SCAN (our DFT code). The gap with vibrations is from one snapshot, so its difference from the gap at rest is noisy. A gap is at Γ. It passes over one filled level for every 20 anions, and up to as many empty ones that are spread over fewer than ten atoms. The optical permittivity is from r²SCAN in VASP.", "check_against_measurements": {"summary": "Barriers for holes were compared with 18 photoemission values from three groups, mostly of simple oxides on GaN. A change of insulator within one group's values was 0.63 eV off, against 1.03 eV for predicting no change, but among the metal oxides alone it was hardly better than predicting no change. Barriers for electrons failed the same check (1.6 eV off, no better than no change), and oxynitrides, the interface's own dipole and the other properties are unchecked.", "properties": {"barrier for holes": {"bar": "missed, with an error in a change of 0.63 eV, where 0.5 was allowed and predicting no change gives 1.03", "least_change_taken_as_resolved": "0.65 eV"}}, "failed": {"barrier for electrons": "an error in a change of 1.63 eV, against a bar of 0.50 and 1.60 for predicting no change"}}, "known_limit": "Against 12 measured cases on GaN and SiC, ten of this method's conduction edges were within about 0.8 eV, as often high as low. MgO's was about 3 eV too low, and that of an oxide of Al and Ti 1.5 eV too high. So a change in the barrier for electrons between insulators was no better than predicting none.", "caveats": ["By our own rule, a cell is partly crystallised if its cations' strongest Bragg peak is over half a perfect crystal's. Glassy ones have 0.15 to 0.4 of it, and some lie between.", "The hybrid's gaps of these glasses can miss those of real films by about 2 eV either way. Silica's is 9.9 eV against a measured 8.9 (Afanas'ev and Stesmans, 2000), and MgO's barriers on GaN are 2.3 eV for holes and 0.1 for electrons, against a measured 1.2 and 2.8 (Supardan and colleagues, 2019)."], "quench_ps": 14.4, "partly_crystallised": false, "density_g_cm3": 5.065, "optical_permittivity_zz": 4.382, "gap_ev": {"r2scan": 2.423, "hse06": 3.145, "dielectric_dependent_pbe0": 3.703, "dielectric_dependent_pbe0_with_vibrations": 3.353}, "cations": {"La": {"anions_around": 6.08, "median_bond_angstrom": 2.491}, "Mg": {"anions_around": 4.32, "median_bond_angstrom": 2.035}}, "largest_force_left_ev_angstrom": 0.052, "structure_from_learned_potential": {"lattice_angstrom": [[11.775, 0.0, 0.0], [0.0, 11.775, 0.0], [0.0, 0.0, 11.775]], "sites_fractional": [["Mg", 0.5215, 0.3313, 0.5004], ["Mg", 0.6488, 0.8538, 0.6066], ["La", 0.1893, 0.8876, 0.1957], ["Mg", 0.2594, 0.8384, 0.9246], ["O", 0.4132, 0.5159, 0.728], ["Mg", 0.048, 0.0428, 0.8993], ["Mg", 0.5449, 0.5885, 0.6451], ["La", 0.9121, 0.8961, 0.4154], ["N", 0.6167, 0.8114, 0.78], ["Mg", 0.6858, 0.4134, 0.0742], ["Mg", 0.8247, 0.6176, 0.5035], ["Mg", 0.5348, 0.242, 0.0739], ["O", 0.1783, 0.5173, 0.3787], ["Mg", 0.9564, 0.1728, 0.4298], ["N", 0.0501, 0.1976, 0.9995], ["O", 0.8908, 0.0073, 0.8016], ["O", 0.5711, 0.3575, 0.1927], ["O", 0.8865, 0.7418, 0.0238], ["O", 0.8037, 0.0313, 0.0528], ["La", 0.3209, 0.5079, 0.5391], ["Mg", 0.9443, 0.125, 0.6865], ["La", 0.962, 0.1068, 0.1543], ["O", 0.4271, 0.1544, 0.8377], ["N", 0.5835, 0.2561, 0.6448], ["O", 0.1716, 0.3697, 0.6063], ["Mg", 0.1506, 0.054, 0.4251], ["La", 0.2531, 0.5755, 0.8418], ["La", 0.7734, 0.8737, 0.9133], ["O", 0.362, 0.94, 0.7305], ["La", 0.14, 0.713, 0.4403], ["La", 0.7015, 0.1165, 0.5137], ["O", 0.0519, 0.5273, 0.8199], ["O", 0.5657, 0.083, 0.0602], ["N", 0.8267, 0.3111, 0.1046], ["O", 0.1731, 0.3781, 0.1558], ["O", 0.5945, 0.221, 0.3885], ["La", 0.889, 0.6069, 0.2402], ["O", 0.0976, 0.1255, 0.7543], ["O", 0.5847, 0.821, 0.0515], ["La", 0.7615, 0.3363, 0.3136], ["La", 0.1893, 0.5947, 0.1433], ["Mg", 0.4226, 0.0497, 0.1461], ["O", 0.1267, 0.9001, 0.8436], ["O", 0.5392, 0.4941, 0.5085], ["La", 0.0906, 0.3228, 0.7851], ["La", 0.6821, 0.998, 0.2098], ["O", 0.8964, 0.5317, 0.6224], ["La", 0.2402, 0.2477, 0.0266], ["O", 0.5481, 0.9671, 0.5343], ["N", 0.3397, 0.939, 0.0442], ["La", 0.4258, 0.8334, 0.4066], ["O", 0.2624, 0.0983, 0.5466], ["O", 0.0279, 0.9371, 0.0537], ["O", 0.7527, 0.5327, 0.3776], ["O", 0.885, 0.2696, 0.7718], ["Mg", 0.2115, 0.358, 0.3146], ["La", 0.8939, 0.571, 0.926], ["O", 0.0059, 0.0553, 0.5371], ["Mg", 0.6691, 0.7341, 0.1733], ["O", 0.1648, 0.7098, 0.9822], ["N", 0.7943, 0.8325, 0.2515], ["Mg", 0.4623, 0.2661, 0.2959], ["Mg", 0.4378, 0.8216, 0.1421], ["Mg", 0.6176, 0.6145, 0.4284], ["O", 0.6899, 0.6906, 0.5637], ["La", 0.481, 0.3394, 0.8077], ["La", 0.7624, 0.3803, 0.662], ["N", 0.8464, 0.2831, 0.5066], ["Mg", 0.9313, 0.8373, 0.147], ["Mg", 0.0136, 0.6463, 0.6881], ["O", 0.2272, 0.8979, 0.4169], ["O", 0.7911, 0.9323, 0.569], ["La", 0.0149, 0.4338, 0.4803], ["O", 0.3896, 0.2073, 0.1593], ["La", 0.1658, 0.9557, 0.6621], ["La", 0.482, 0.5426, 0.2], ["O", 0.0516, 0.0058, 0.2983], ["La", 0.4831, 0.9748, 0.9086], ["N", 0.3598, 0.3348, 0.4187], ["La", 0.7958, 0.2025, 0.9425], ["O", 0.995, 0.5324, 0.0843], ["N", 0.3168, 0.7293, 0.2379], ["O", 0.0534, 0.7447, 0.2281], ["O", 0.1716, 0.6232, 0.6206], ["Mg", 0.4385, 0.7953, 0.7143], ["O", 0.4421, 0.7108, 0.5701], ["O", 0.0249, 0.8158, 0.5872], ["Mg", 0.2338, 0.2526, 0.5103], ["O", 0.2647, 0.3707, 0.876], ["O", 0.95, 0.4163, 0.2951], ["O", 0.5579, 0.6993, 0.3009], ["N", 0.8902, 0.7387, 0.7948], ["Mg", 0.0303, 0.7997, 0.9355], ["O", 0.39, 0.557, 0.0311], ["N", 0.6574, 0.5802, 0.0898], ["La", 0.4332, 0.0945, 0.6363], ["O", 0.3757, 0.7393, 0.8562], ["O", 0.6187, 0.3188, 0.9516], ["La", 0.5477, 0.6471, 0.9253], ["O", 0.9552, 0.6589, 0.4202], ["O", 0.1122, 0.2361, 0.3939], ["O", 0.6605, 0.5431, 0.7707], ["Mg", 0.9958, 0.3743, 0.1333], ["O", 0.4865, 0.947, 0.2557], ["Mg", 0.9042, 0.8779, 0.6861], ["Mg", 0.7413, 0.6821, 0.7257], ["O", 0.8242, 0.0972, 0.3368]]}, "structure_after_r2scan": {"lattice_angstrom": [[11.733, -0.031, -0.033], [-0.031, 11.927, -0.512], [-0.033, -0.512, 11.667]], "sites_fractional": [["Mg", 0.5165, 0.3304, 0.4941], ["Mg", 0.6649, 0.8796, 0.6276], ["La", 0.193, 0.866, 0.1795], ["Mg", 0.2619, 0.8347, 0.9132], ["O", 0.4045, 0.5047, 0.7178], ["Mg", 0.0409, 0.0329, 0.911], ["Mg", 0.5357, 0.5743, 0.6499], ["La", 0.902, 0.9093, 0.4317], ["N", 0.6242, 0.8263, 0.7917], ["Mg", 0.6725, 0.4191, 0.0644], ["Mg", 0.8221, 0.6211, 0.4955], ["Mg", 0.519, 0.2339, 0.0423], ["O", 0.1881, 0.5185, 0.3597], ["Mg", 0.959, 0.1856, 0.4442], ["N", 0.0337, 0.1889, 0.0241], ["O", 0.8917, 0.0009, 0.8284], ["O", 0.5596, 0.3614, 0.1752], ["O", 0.8822, 0.7216, 0.039], ["O", 0.8025, 0.0487, 0.0724], ["La", 0.3158, 0.5103, 0.5235], ["Mg", 0.9263, 0.0989, 0.6973], ["La", 0.9736, 0.092, 0.1787], ["O", 0.4296, 0.1688, 0.8778], ["N", 0.5717, 0.2544, 0.6375], ["O", 0.1656, 0.3692, 0.5836], ["Mg", 0.1502, 0.0451, 0.4307], ["La", 0.2541, 0.5662, 0.845], ["La", 0.7831, 0.874, 0.943], ["O", 0.3666, 0.9381, 0.7355], ["La", 0.1342, 0.7188, 0.4346], ["La", 0.6926, 0.1296, 0.5122], ["O", 0.0496, 0.5146, 0.8073], ["O", 0.5626, 0.0834, 0.0728], ["N", 0.8215, 0.3484, 0.0983], ["O", 0.1835, 0.3751, 0.138], ["O", 0.5968, 0.2226, 0.3694], ["La", 0.8894, 0.5883, 0.2272], ["O", 0.095, 0.1181, 0.7753], ["O", 0.5918, 0.8278, 0.0642], ["La", 0.7563, 0.3457, 0.3067], ["La", 0.1904, 0.5789, 0.1427], ["Mg", 0.414, 0.0549, 0.1539], ["O", 0.124, 0.8916, 0.8409], ["O", 0.5568, 0.4886, 0.5058], ["La", 0.0892, 0.3119, 0.7511], ["La", 0.6768, 0.0093, 0.2196], ["O", 0.8788, 0.5435, 0.6225], ["La", 0.2354, 0.2328, 0.0021], ["O", 0.5559, 0.9764, 0.5481], ["N", 0.3408, 0.9328, 0.0445], ["La", 0.4294, 0.8403, 0.4113], ["O", 0.2659, 0.1129, 0.5553], ["O", 0.0143, 0.9215, 0.0558], ["O", 0.743, 0.5413, 0.363], ["O", 0.8796, 0.2565, 0.7636], ["Mg", 0.2136, 0.349, 0.296], ["La", 0.8938, 0.5593, 0.9252], ["O", 0.0134, 0.0727, 0.5427], ["Mg", 0.6711, 0.7389, 0.1865], ["O", 0.1704, 0.7138, 0.9856], ["N", 0.7928, 0.8482, 0.2589], ["Mg", 0.464, 0.276, 0.2771], ["Mg", 0.4421, 0.8301, 0.1452], ["Mg", 0.6085, 0.6299, 0.442], ["O", 0.7115, 0.7241, 0.5606], ["La", 0.475, 0.3488, 0.8124], ["La", 0.7655, 0.3841, 0.6652], ["N", 0.847, 0.3077, 0.5006], ["Mg", 0.9375, 0.825, 0.1656], ["Mg", 0.0098, 0.6337, 0.6952], ["O", 0.2354, 0.8958, 0.4505], ["O", 0.803, 0.9761, 0.6063], ["La", 0.0134, 0.4483, 0.4733], ["O", 0.3746, 0.2089, 0.1463], ["La", 0.1681, 0.9599, 0.6648], ["La", 0.4807, 0.5504, 0.1924], ["O", 0.0536, 0.9657, 0.3058], ["La", 0.4901, 0.9715, 0.9151], ["N", 0.3595, 0.3372, 0.4061], ["La", 0.8117, 0.2061, 0.9537], ["O", 0.0079, 0.5163, 0.0706], ["N", 0.324, 0.7311, 0.2316], ["O", 0.0569, 0.7237, 0.2268], ["O", 0.1542, 0.6177, 0.603], ["Mg", 0.4474, 0.7947, 0.71], ["O", 0.4576, 0.6997, 0.5634], ["O", 0.0197, 0.8335, 0.584], ["Mg", 0.2407, 0.2508, 0.4887], ["O", 0.2564, 0.3588, 0.8565], ["O", 0.9605, 0.4079, 0.2872], ["O", 0.5573, 0.7083, 0.3106], ["N", 0.899, 0.7367, 0.8058], ["Mg", 0.0313, 0.7898, 0.9329], ["O", 0.3918, 0.5485, 0.0069], ["N", 0.6448, 0.5864, 0.0885], ["La", 0.4304, 0.0981, 0.6541], ["O", 0.3786, 0.733, 0.8427], ["O", 0.6215, 0.3151, 0.9361], ["La", 0.5493, 0.6574, 0.9262], ["O", 0.9574, 0.6411, 0.4147], ["O", 0.116, 0.2125, 0.3704], ["O", 0.6564, 0.5568, 0.7681], ["Mg", 0.002, 0.3583, 0.1181], ["O", 0.4753, 0.9586, 0.2663], ["Mg", 0.9126, 0.8708, 0.7091], ["Mg", 0.7466, 0.6875, 0.7226], ["O", 0.8336, 0.0988, 0.3483]]}, "run_times": ["r²SCAN and HSE06 on the channel's crystal in our DFT code (4 atoms): 11 s on 16 vCPUs (Intel Xeon).", "melt, quench and vibrations of the glass with PET-MAD, 6 runs (107 atoms): 870 to 926 s each on 4 vCPUs (Intel Xeon).", "r²SCAN relaxation of the glass in our DFT code, 6 runs (107 atoms): 137 to 635 s each on 16 vCPUs (AMD EPYC, Intel Xeon).", "levels of the glass in our DFT code, once with HSE06 and twice with dielectric-dependent PBE0, 6 runs (107 atoms): 282 to 725 s each on 16 vCPUs (AMD EPYC, Intel Xeon).", "melt and quench of the insulator on the channel with PET-MAD, 10 runs (287 atoms): 1,239 to 2,143 s each on 16 vCPUs (AMD EPYC).", "r²SCAN relaxation of the stack in our DFT code, 10 runs (377 atoms): 471 to 1,457 s each on 16 vCPUs (AMD EPYC, Intel Xeon)."]}